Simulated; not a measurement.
{"formula": "La2AuSn8", "space_group": "P4/mmm", "property": "Mössbauer parameters", "of": {"nucleus": "119Sn"}, "method": {"name": "r²SCAN", "program": "dft", "known_error": "In our tests its isomer shifts missed 27 measured ones by 0.12 mm/s on average, and its splittings were typically a quarter off, and too large for tin(II)."}, "notes": ["The parameters are for atoms at rest. Velocities are for the γ ray of 23.87 keV. The splitting has the sign of eQVzz, for the excited level's tabulated quadrupole moment Q of −132 mb (Stone, IAEA, INDC(NDS)-0833, 2021). A site's number counts its element's sites in the structure's order.", "The isomer shift is against CaSnO₃ or SnO₂, from the density at the nucleus by a straight line that is fitted to the measured shifts of 27 sites. How well it ranks similar crystals hasn't been tested.", "Spin–orbit coupling is left out, which can move the gradients at and beside Au and Sn. In our tests it moved some heavy elements' by next to nothing, and Bi's in Bi₂Se₃ by over half.", "The remaining notes are on the crystal's structure and ground state.", "r²SCAN puts grey tin, the reference for Sn, about 0.1 eV per atom too far below white tin, the metal (against the real difference in Mehl et al., arXiv:2010.07168). So a metal's formation energy can be about 0.1 eV too high for each Sn atom, as our fit to measured intermetallics also finds, with a wide scatter. That changes its energy above the hull only where elemental Sn is a competing phase."], "structure": {"cell": {"a": 4.767, "c": 13.253}, "sites": [["La", "2g", 0, 0, 0.325], ["Au", "1a", 0, 0, 0], ["Sn", "2e", 0, 0.5, 0.5], ["Sn", "2h", 0.5, 0.5, 0.3096], ["Sn", "4i", 0, 0.5, 0.1284]], "relaxed_in": "r²SCAN", "starting_structure": "a calculated one from the Alexandria database"}, "values": {"sites": {"Sn1": {"isomer_shift_mm_per_s": 2.4, "quadrupole_splitting_mm_per_s": -1.66, "Vzz_1e21_V_per_m2": 19.9, "asymmetry": 0.14, "Vzz_axis": "at right angles to c"}, "Sn2": {"isomer_shift_mm_per_s": 2.53, "quadrupole_splitting_mm_per_s": -1.83, "Vzz_1e21_V_per_m2": 22.1, "asymmetry": 0, "Vzz_axis": "along c"}, "Sn3": {"isomer_shift_mm_per_s": 2.7, "quadrupole_splitting_mm_per_s": -0.52, "Vzz_1e21_V_per_m2": 6.26, "asymmetry": 0.13, "Vzz_axis": "at right angles to c"}}, "mean_isomer_shift_mm_per_s": 2.59}, "ground_state": {"method": "r²SCAN", "program": "dft", "energy_above_hull_meV_per_atom": 122, "magnetic_order": "none"}, "notes_on_the_results": {"notes": ["By Löwdin's projections, Sn1's valence shell holds 1.49 s and 2.51 p electrons, of which the p orbital along the axis of Vzz holds 0.71 electrons, and the two across it 0.90 each on average; Sn2's valence shell holds 1.54 s and 2.50 p electrons, of which the p orbital along the axis of Vzz holds 0.67 electrons, and the two across it 0.91 each on average; Sn3's valence shell holds 1.65 s and 2.48 p electrons, of which the p orbital along the axis of Vzz holds 0.76 electrons, and the two across it 0.86 each on average. These counts move charge from anions to cations, so they compare only between sites with like neighbours, and to about 0.03 electron. In our tests such counts followed large changes of a gradient, but not always those of about 10%. In a few test crystals an s electron was worth about +3.6 mm/s of shift, and a p electron −0.4."]}, "run_times": {"this_property": ["r²SCAN single point with electric field gradients (11 atoms, 600 k-points): 7 s on 16 vCPUs (AMD EPYC).", "r²SCAN single point with electric field gradients (11 atoms, 288 k-points): 37 s on 4 vCPUs (Intel Xeon).", "r²SCAN single point (11 atoms, 288 k-points): 51 s on 4 vCPUs (Intel Xeon).", "Together these used 7.7 vCPU-minutes."]}}